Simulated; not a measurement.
{"formula": "C19H20Ru", "space_group": "P-1", "property": "spin–orbit splittings at the band edges", "method": {"name": "r²SCAN with spin–orbit coupling", "program": "dft", "known_error": "In our tests on 11 semiconductors with no atom heavier than tellurium, r²SCAN's split-off energies were typically 5% under the measured ones (in Carrier and Wei, arXiv:cond-mat/0403409), while its gaps are usually too narrow, and its spin splittings have had only one test against measurement (Sakano et al., arXiv:1205.3005)."}, "notes": ["The bands, and so the gap, were made self-consistent with spin–orbit coupling, with no atom moved.", "The crystal has an inversion, which with time reversal keeps every level twofold, so no band's spins are split.", "Coordinates of k are in the reciprocal axes of the conventional cell.", "The remaining notes are on the crystal's structure and ground state.", "In a crystal of molecules, the gap in r²SCAN+rVV10 was typically 35 to 45% narrower than by G₀W₀ in our tests."], "structure": {"cell": {"a": 7.247, "b": 9.974, "c": 10.543, "alpha": 109.13, "beta": 93.66, "gamma": 107.75}, "sites": [["Ru", "2i", 0.2387, 0.0573, 0.2934], ["C", "2i", 0.0279, 0.1769, 0.376], ["C", "2i", 0.0343, 0.8885, 0.1166], ["C", "2i", 0.0431, 0.2577, 0.8589], ["C", "2i", 0.1231, 0.2357, 0.2826], ["C", "2i", 0.1381, 0.7141, 0.1925], ["C", "2i", 0.1409, 0.174, 0.4882], ["C", "2i", 0.2242, 0.9349, 0.0815], ["C", "2i", 0.2522, 0.6875, 0.0749], ["C", "2i", 0.2611, 0.8558, 0.3149], ["C", "2i", 0.2539, 0.565, 0.6424], ["C", "2i", 0.3324, 0.312, 0.3096], ["C", "2i", 0.3478, 0.2269, 0.5044], ["C", "2i", 0.3581, 0.8401, 0.0636], ["C", "2i", 0.3442, 0.6349, 0.559], ["C", "2i", 0.3673, 0.5532, 0.7492], ["C", "2i", 0.4307, 0.3852, 0.226], ["C", "2i", 0.4476, 0.3043, 0.4214], ["C", "2i", 0.4498, 0.9529, 0.3102], ["C", "2i", 0.4656, 0.0756, 0.8193], ["H", "2i", 0.0361, 0.2312, 0.1925], ["H", "2i", 0.0754, 0.0697, 0.9157], ["H", "2i", 0.0692, 0.1256, 0.5582], ["H", "2i", 0.0953, 0.6153, 0.2231], ["H", "2i", 0.1314, 0.8713, 0.6424], ["H", "2i", 0.1313, 0.353, 0.9521], ["H", "2i", 0.1393, 0.2469, 0.7831], ["H", "2i", 0.0943, 0.518, 0.6257], ["H", "2i", 0.1486, 0.6095, -0.0194], ["H", "2i", 0.2519, 1.0132, 0.0276], ["H", "2i", 0.233, 0.8516, 0.414], ["H", "2i", 0.2584, 0.6436, 0.4757], ["H", "2i", 0.2942, 0.4966, 0.8134], ["H", "2i", 0.3434, 0.3911, 0.1418], ["H", "2i", 0.3607, 0.6359, 0.0918], ["H", "2i", 0.4063, 0.8234, 0.9649], ["H", "2i", 0.3666, 0.141, 0.8232], ["H", "2i", 0.3785, 0.9675, 0.8257], ["H", "2i", 0.436, 0.2175, 0.5859], ["H", "2i", 0.4448, 0.9844, 0.5944]], "relaxed_in": "r²SCAN+rVV10", "starting_structure": "a measured one from the Crystallography Open Database"}, "values": {"r²SCAN_gap_without_the_coupling_eV": 2.36, "r²SCAN_gap_with_the_coupling_eV": 2.34, "valence_top_at": "zone-boundary point k = (0.5, 0, −0.5)", "conduction_bottom_at": "near k = (0.54, −0.38, 0.12)", "valence_spin_splitting_meV": 0, "valence_spin_splitting_coefficient_α_eV_Å": 0, "conduction_spin_splitting_meV": 0, "conduction_spin_splitting_coefficient_α_eV_Å": 0}, "ground_state": {"method": "r²SCAN+rVV10", "program": "dft", "energy_above_hull_meV_per_atom": 161, "magnetic_order": "none"}, "notes_on_the_results": {"notes": ["Without the coupling, the valence edge at the zone-boundary point k = (0.5, 0, −0.5) has three levels within 178 meV. With it, the second pair of levels there lies 107 meV lower than the first, and the third 220 meV lower. The closest fit to one threefold level has a split-off energy of 112 meV. That doesn't count as a value, since without the coupling another level lies only 115 meV beyond them, and may be among those pairs.", "Without the coupling, the conduction edge isn't a threefold level that lies clear of the other bands, so it gets no split-off energy.", "The remaining notes are on the crystal's structure and ground state.", "Its volume ends 5% smaller than in the measured structure from which it began. The calculation leaves out thermal and zero-point expansion."]}, "run_times": {"this_property": ["r²SCAN single point, 2 runs (80 atoms): 7 s (16 k-points) and 45 s (72 k-points) on 16 vCPUs.", "r²SCAN single point with band energies, 3 runs (80 atoms, 16 k-points): from 11 s (bands at 15 k-points) to 76 s (bands at 60 k-points) on 16 vCPUs, summing to 2.4 min.", "r²SCAN+SOC single point with band energies (80 atoms, 16 k-points, with a search for the band edges over many further k-points): 35 s on 16 vCPUs (AMD EPYC).", "Together these used 61 vCPU-minutes."]}}